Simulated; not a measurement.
{"formula": "NiRhTeO6", "space_group": "P4_2nm", "property": "lattice thermal conductivity", "of": {"temperature_K": 300}, "method": {"name": "the phonons' Boltzmann equation with three-phonon, four-phonon and isotope scattering but none by spins, and wave-like tunnelling between branches, on forces from r²SCAN+U", "program": "The DFT code, phono3py 4.13 and FourPhonon 1.3, with our own scripts for the force constants", "known_error": "In our test of r²SCAN near 300 K on 44 crystals that are bonded in three dimensions, it lay typically 13% above single crystals' measured values and 50% above polycrystals', and one in ten was off by a factor of 2. None of those was a metal or a magnet, or held hydrogen."}, "notes": ["The conductivity is a mean over directions, for the perfect lattice as it is at 0 K, whether or not that survives to this temperature.", "The force constants were fitted to the forces in 78 randomly displaced supercells, without the long-range forces of Born charges, for which the crystal's gap in r²SCAN+U is too narrow.", "The forces are those of the ferromagnetic state that was calculated, at 0 K. Heat that the spins carry is left out, and so is their scattering of phonons. That scattering would lower the lattice's part, above all where the spins are disordered. In our test at 300 K, MnF₂, MnO and MnTe, and NiO and Fe₂O₃ with a U, came out at 0.7 to 1.4 times their measured conductivities, but Cr₂O₃ at 3.4 times.", "The strongest bonds set the cubic forces' share, which says little of a loosely held atom.", "The carriers' medians are weighted by the heat that each mode carries, and that of the free path needn't be the product of the other two. These medians follow whichever modes still carry the heat, so more scattering can raise them.", "Branches are counted from the lowest at each wavevector.", "The phonons' mesh has 405 wavevectors, and a listed mode's share of the heat is that of all its equivalent wavevectors together. The modes nearest Γ also stand for the longer waves that the mesh misses, so their shares, and those of the lowest frequencies, depend on the mesh.", "Tunnelling between branches is in the conductivity, and is left out of the shares of the heat and of the medians.", "The grains' walls are taken to scatter every phonon. The values by axis within one grain include tunnelling.", "The crystal is taken as perfectly ordered, and any mixing of its elements on one kind of site, as in a solid solution, would usually lower the conductivity, and greatly if their masses differ widely.", "An element's sites are numbered in the order in which the structure lists them.", "The heat capacity and the diffusivity too are the vibrations' alone.", "Wavevectors q are in the reciprocal axes of the conventional cell.", "The values leave out spin–orbit coupling.", "The remaining notes are on the crystal's structure and ground state.", "The magnetic orders were compared without spin–orbit coupling, which is strong on Rh, and can change which is lowest.", "r²SCAN+U can choose the wrong magnetic order, or give one to a crystal that really has none."], "caution": "The crystal's structure or ground state is in some doubt; see the notes after the results.", "values": {"conductivity_W_per_m_K": 29, "conductivity_by_axis_W_per_m_K": {"a": 25, "b": 25, "c": 35}, "isotopically_pure_conductivity_W_per_m_K": 29, "conductivity_in_100_nm_grains_W_per_m_K": 15, "conductivity_by_axis_within_one_100_nm_grain_W_per_m_K": {"a": 14, "b": 14, "c": 17}, "frequency_below_which_heat_is_carried_in_100_nm_grains_cm-1": {"50%": 120, "90%": 234}, "percent_of_heat_by_the_lowest_three_branches_in_100_nm_grains": 58, "lattice_thermal_diffusivity_mm2_per_s": 10, "isochoric_heat_capacity_MJ_per_m3_K": 2.84, "heat_carriers": {"median_free_path_nm": 90, "median_speed_km_per_s": 3.8, "median_lifetime_ps": 21, "percent_of_heat_capacity_that_carries_half_the_heat": 1.5}, "frequency_below_which_heat_is_carried_cm-1": {"50%": 99, "90%": 183}, "percent_of_heat_by_frequency_cm-1": {"0 to 50": 13, "50 to 75": 19, "75 to 100": 20, "100 to 125": 18, "125 to 150": 13, "150 to 175": 5, "175 to 200": 3, "200 to 225": 3, "225 to 250": 2, "over 250": 4}, "percent_of_heat_by_branch": {"1": 29, "2": 20, "3": 23, "4": 5, "5": 8, "6": 2, "7 to 54": 13}, "modes_that_carry_the_most_heat": [{"branch": 3, "at": "q = (1/9, 0, 1/5)", "equivalent_wavevectors": 8, "frequency_cm-1": 78, "speed_km_per_s": 7.2, "lifetime_ps": 39, "percent_of_heat": 4.7}, {"branch": 3, "at": "q = (0, 0, 1/5)", "equivalent_wavevectors": 2, "frequency_cm-1": 59, "speed_km_per_s": 8.0, "lifetime_ps": 88, "percent_of_heat": 3.5}, {"branch": 3, "at": "q = (1/9, 0, 0)", "equivalent_wavevectors": 4, "frequency_cm-1": 51, "speed_km_per_s": 6.2, "lifetime_ps": 51, "percent_of_heat": 2.8}, {"branch": 1, "at": "q = (1/9, 0, 0)", "equivalent_wavevectors": 4, "frequency_cm-1": 31, "speed_km_per_s": 3.8, "lifetime_ps": 120, "percent_of_heat": 2.5}, {"branch": 1, "at": "q = (1/9, 0, 1/5)", "equivalent_wavevectors": 8, "frequency_cm-1": 41, "speed_km_per_s": 3.8, "lifetime_ps": 75, "percent_of_heat": 2.5}, {"branch": 5, "at": "q = (1/9, 0, 2/5)", "equivalent_wavevectors": 8, "frequency_cm-1": 126, "speed_km_per_s": 7.2, "lifetime_ps": 25, "percent_of_heat": 2.3}, {"branch": 3, "at": "q = (1/9, 1/9, 1/5)", "equivalent_wavevectors": 8, "frequency_cm-1": 101, "speed_km_per_s": 7.0, "lifetime_ps": 19, "percent_of_heat": 1.9}, {"branch": 1, "at": "q = (2/9, 1/9, 1/5)", "equivalent_wavevectors": 16, "frequency_cm-1": 65, "speed_km_per_s": 4.1, "lifetime_ps": 31, "percent_of_heat": 1.8}], "heat_capacity_weighted_anharmonic_linewidth_percent_of_frequency": 0.77, "cubic_forces_at_classical_thermal_displacements_percent_of_harmonic": 14, "four_phonon_percent_of_heat_carrying_phonons_scattering": 3, "tunnelling_percent_of_conductivity": 1}, "structure": {"cell": {"a": 4.571, "c": 9.202}, "sites": [["Ni", "2a", 0, 0, 0], ["Rh", "2a", 0, 0, 0.3333], ["Te", "2a", 0, 0, 0.667], ["O", "4c", 0.1907, 0.1907, 0.5031], ["O", "4c", 0.1962, 0.1962, 0.8298], ["O", "4c", 0.2003, 0.2003, 0.1677]], "relaxed_in": "r²SCAN+U (U = 2.4 eV on Ni)", "starting_structure": "a calculated one from the Alexandria database"}, "ground_state": {"method": "r²SCAN+U", "program": "dft", "energy_above_hull_meV_per_atom": 20, "magnetic_order": "ferromagnetic", "kind_of_order_is_decided_in_this_method": false}, "notes_on_the_results": {"notes": ["The conductivity would be 3% higher without four-phonon scattering, and unchanged in the relaxation-time approximation.", "Our own correction for the longest sound waves, which phono3py's mesh samples poorly, gives 12% of the conductivity.", "By the fitted force constants, the lowest optical mode at Γ is 110 cm⁻¹, moving the atoms mostly perpendicular to c, with 100% of its kinetic energy on O (40% on O3 and 30% on O2); and the lowest mode of the waves that double the cell, at Z, is 69 cm⁻¹, moving the atoms mostly perpendicular to c, with 37% of its kinetic energy on Te, 25% on Rh, 21% on O and 16% on Ni. A mode can be low because its atoms are heavy, so these shares needn't show which atom is held most loosely.", "A separate calculation of its harmonic spectrum, by frozen waves, found no imaginary mode at its own wavevectors.", "The remaining notes are on the crystal's structure and ground state.", "The magnetic order is undecided, since the lowest states are too close to rank with confidence.", "The gap depends on the order: in r²SCAN+U and on the same k-points, another state, with opposed spins and no net moment, has a gap that is 0.07 eV wider.", "The crystal has moments on Rh, which has no U, and in our tests on such compounds so narrow a gap in r²SCAN+U was typically a seventh of HSE06's."]}, "run_times": {"this_property": ["Drawing of randomly displaced supercells: 3 s on 4 vCPUs (AMD EPYC).", "r²SCAN+U single point, 82 runs (spin-polarised): from 59 s (54 atoms, 36 k-points) to 9.1 min (90 atoms, 4×4×4 k-mesh) on 16 vCPUs, summing to 3.6 h.", "phono3py and FourPhonon, phonon Boltzmann transport with three-phonon scattering and randomly sampled four-phonon processes, after a fit of force constants to given forces (18 atoms, 405 three-phonon q-points): 2.7 min on 16 vCPUs (AMD EPYC).", "Together these used 59 vCPU-hours."]}}